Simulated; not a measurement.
{"formula": "Fe2IrCu", "space_group": "Cmmm", "property": "relaxed structure and formation energy", "method": {"name": "r²SCAN", "program": "dft", "known_error": "On magnetic metals in our tests, it missed measured formation enthalpies by 0.08 eV per atom and volumes by 2% on average. Its competing phases and elements may have used any of our builds. Put on one zero, their energies agreed within 0.13 meV per atom in nine of ten, but about one magnetic run in fifty ended in another state."}, "notes": ["A learned potential took the relaxation's first steps, and DFT finished it. No distortion of lower symmetry was looked for, except any that an order of spins or orbitals brings, so the crystal may be unstable against one.", "The values with spin–orbit coupling rest on a further run, with no atom moved and the spins started along c. All the others leave it out.", "The hull is built from a list of measured and predicted phases of these elements, in the same method. Most of those were relaxed by a learned potential and then loosely by DFT, which in a few left the potential's cell as it was.", "In our tests the cohesive energies of 22 transition metals missed by 0.4 eV per atom on average, and a compound carries its elements' errors in proportion.", "The states at the Fermi level are averaged over about 0.1 eV.", "The formation energy is relative to ferromagnetic bcc Fe, fcc Ir and fcc Cu.", "Our list of phases has no other structure of this formula, so none was compared.", "r²SCAN puts the magnetic metals Cr, Fe and Co too low in energy beside many of their compounds, so one that has been made can seem unstable, most of all where that element is among its competing phases. In our tests, the formation energies of CoSb, Co₂P, Zr₂Co, HfCo₂, FeGe, FeSi and Cr₃Si lay about 0.1 to 0.2 eV per atom above measured ones, but those of Pt's alloys with Cr or Fe (CrPt₃, FePt, FePt₃ and Fe₃Pt) lay about as far below.", "r²SCAN can give a metal moments that are too large, or that the real one lacks, and can choose the wrong order."], "structure": {"cell": {"a": 5.297, "b": 6.979, "c": 2.762}, "sites": [["Fe", "4e", 0.25, 0.25, 0], ["Ir", "2c", 0.5, 0, 0.5], ["Cu", "2d", 0, 0, 0.5]], "relaxed_in": "r²SCAN", "before_relaxation": {"source": "a calculated one from the Alexandria database", "space_group": "Cmmm", "cell": {"a": 5.215, "b": 7.351, "c": 2.655}, "sites": [["Fe", "4e", 0.25, 0.25, 0], ["Ir", "2c", 0.5, 0, 0.5], ["Cu", "2d", 0, 0, 0.5]]}}, "values": {"formation_energy_eV_per_atom": -0.043, "energy_above_hull_meV_per_atom": 89, "cohesive_energy_eV_per_atom": 5.13, "band_gap_eV": 0.0, "states_at_fermi_level_per_eV_per_atom": 0.51, "unenhanced_sommerfeld_coefficient_mJ_per_K2_per_mol_of_atoms": 1.2, "density_g_per_cm3": 11.95, "volume_Å3_per_atom": 12.76, "magnetic_order": "antiferromagnetic", "kind_of_order_is_decided_in_this_method": true, "net_moment_μB_per_formula_unit": 0.0, "formation_energy_with_spin_orbit_eV_per_atom": -0.042, "band_gap_with_spin_orbit_eV": 0.0, "states_at_fermi_level_with_spin_orbit_per_eV_per_atom": 0.53, "dimensions_of_bonding": 3, "is_polar": false, "nearest_neighbours_Å": {"Fe–Cu": 2.59, "Fe–Ir": 2.59}, "neighbours": {"Fe": "4 Ir at 2.59 Å, 4 Cu at 2.59 Å and 4 Fe (2 at 2.65 and 2 at 2.76 Å) [cuboctahedron]", "Ir": "8 Fe at 2.59 Å, 2 Cu at 2.65 Å and 2 Ir at 2.76 Å [cuboctahedron]", "Cu": "8 Fe at 2.59 Å, 2 Ir at 2.65 Å and 2 Cu at 2.76 Å [cuboctahedron]"}, "lowest_mixture_of_other_formulas": [{"formula": "Fe3Ir", "space_group": "P4/mmm", "share_of_atoms": 0.5, "formation_energy_eV_per_atom": -0.164, "structure_is_by_analogy": true}, {"formula": "FeIr", "space_group": "Pm-3m", "share_of_atoms": 0.25, "formation_energy_eV_per_atom": -0.2, "structure_is_by_analogy": true}, {"formula": "Cu", "share_of_atoms": 0.25}], "energy_above_that_mixture_meV_per_atom": 89}, "run_times": {"relaxation_and_ground_state": ["The learned potential PET-OMat, first guess at the structure, which DFT may not use (4 atoms): 10 s on 4 vCPUs (AMD EPYC).", "r²SCAN single point, 13 runs: from 8 s (4 atoms, 225 k-points, spin-polarised) to 22 s (8 atoms, 7×7×7 k-mesh, spin-polarised, light settings) on 4 vCPUs (AMD EPYC), summing to 3.4 min.", "r²SCAN single point, 2 runs (spin-polarised): 14 s (16 atoms, 192 k-points, light settings) and 25 s (8 atoms, 2,028 k-points) on 16 vCPUs (AMD EPYC).", "r²SCAN relaxation (4 atoms, 686 k-points, spin-polarised, 9 steps): 31 s on 4 vCPUs (AMD EPYC).", "r²SCAN relaxation, 3 runs (spin-polarised, 6 steps): from 16 s (8 atoms, 7×7×7 k-mesh) to 25 s (4 atoms, 4,056 k-points) on 16 vCPUs (AMD EPYC), summing to 58 s.", "r²SCAN single point with band energies (8 atoms, 2,028 k-points, bands at 365 k-points, spin-polarised): 31 s on 16 vCPUs (AMD EPYC).", "r²SCAN single point with density of states (8 atoms, 216 k-points, 1,728-point k-mesh for the density of states, spin-polarised): 19 s on 16 vCPUs (AMD EPYC).", "r²SCAN+SOC single point with density of states (8 atoms, 216 k-points, 1,728-point k-mesh for the density of states): 36 s on 16 vCPUs (AMD EPYC).", "Together these used 65 vCPU-minutes."]}}